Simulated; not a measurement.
{"formula": "CoNiPt14", "space_group": "Amm2", "property": "relaxed structure and formation energy", "method": {"name": "r²SCAN", "program": "dft", "known_error": "On magnetic metals in our tests, it missed measured formation enthalpies by 0.08 eV per atom and volumes by 2% on average. Its competing phases and elements may have used any of our builds. Put on one zero, their energies agreed within 0.13 meV per atom in nine of ten, but about one magnetic run in fifty ended in another state."}, "notes": ["A learned potential took the relaxation's first steps, and DFT finished it. No distortion of lower symmetry was looked for, except any that an order of spins or orbitals brings, so the crystal may be unstable against one.", "The values with spin–orbit coupling rest on a further run, with no atom moved and the spins started along c. All the others leave it out.", "The hull is built from a list of measured and predicted phases of these elements, in the same method. Most of those were relaxed by a learned potential and then loosely by DFT, which in a few left the potential's cell as it was.", "In our tests the cohesive energies of 22 transition metals missed by 0.4 eV per atom on average, and a compound carries its elements' errors in proportion.", "The states at the Fermi level are averaged over about 0.1 eV.", "A label such as Pt1 counts that element's sites, in the structure's order.", "The formation energy is relative to ferromagnetic fcc Co (lower in r²SCAN than its usual form), ferromagnetic fcc Ni and fcc Pt.", "Our list of phases has no other structure of this formula, so none was compared.", "r²SCAN puts the magnetic metals Cr, Fe and Co too low in energy beside many of their compounds, so one that has been made can seem unstable, most of all where that element is among its competing phases. In our tests, the formation energies of CoSb, Co₂P, Zr₂Co, HfCo₂, FeGe, FeSi and Cr₃Si lay about 0.1 to 0.2 eV per atom above measured ones, but those of Pt's alloys with Cr or Fe (CrPt₃, FePt, FePt₃ and Fe₃Pt) lay about as far below.", "r²SCAN can give a metal moments that are too large, or that the real one lacks, and can choose the wrong order."], "values": {"formation_energy_eV_per_atom": -0.017, "energy_above_hull_meV_per_atom": 53, "cohesive_energy_eV_per_atom": 5.57, "band_gap_eV": 0.0, "states_at_fermi_level_per_eV_per_atom": 1.25, "unenhanced_sommerfeld_coefficient_mJ_per_K2_per_mol_of_atoms": 2.95, "density_g_per_cm3": 19.78, "volume_Å3_per_atom": 14.95, "magnetic_order": "ferromagnetic", "kind_of_order_is_decided_in_this_method": true, "net_moment_μB_per_formula_unit": 7.85, "formation_energy_with_spin_orbit_eV_per_atom": -0.012, "band_gap_with_spin_orbit_eV": 0.0, "states_at_fermi_level_with_spin_orbit_per_eV_per_atom": 1.27, "dimensions_of_bonding": 3, "is_polar": true, "nearest_neighbours_Å": {"Ni–Pt": 2.68, "Co–Pt": 2.69, "Pt–Pt": 2.71}, "neighbours": {"Co": "10 Pt at 2.69 to 2.77 Å and 2 Ni at 2.75 Å [anticuboctahedron]", "Ni": "10 Pt at 2.68 to 2.82 Å and 2 Co at 2.75 Å [anticuboctahedron]", "Pt1, Pt2 and Pt6": "12 Pt at 2.74 to 2.88 Å [anticuboctahedron]", "Pt3": "11 Pt at 2.73 to 2.83 Å and 1 Co at 2.73 Å [cuboctahedron]", "Pt4": "1 Ni at 2.71 Å and 11 Pt at 2.73 to 2.82 Å [cuboctahedron]", "Pt5": "2 Ni at 2.68 and 2.82 Å, 8 Pt (2 at 2.71, 4 at 2.74 and 2 at 2.75 Å) and 2 Co at 2.74 and 2.77 Å [anticuboctahedron]", "Pt7": "1 Co at 2.69 Å, 1 Ni at 2.70 Å and 10 Pt at 2.71 to 2.88 Å [cuboctahedron]"}, "lowest_mixture_of_other_formulas": [{"formula": "CoPt8", "space_group": "I4/mmm", "share_of_atoms": 0.562, "formation_energy_eV_per_atom": -0.078, "structure_is_from": "OQMD"}, {"formula": "NiPt5", "space_group": "Cmmm", "share_of_atoms": 0.375, "formation_energy_eV_per_atom": -0.07, "structure_is_from": "Alexandria"}, {"formula": "Pt", "share_of_atoms": 0.062}], "energy_above_that_mixture_meV_per_atom": 53}, "structure": {"cell": {"a": 9.123, "b": 5.501, "c": 9.532}, "sites": [["Co", "2a", 0, 0, 0], ["Ni", "2a", 0, 0, 0.5061], ["Pt", "2b", 0.5, 0, 0.3299], ["Pt", "2b", 0.5, 0, 0.8311], ["Pt", "4c", 0.2445, 0, 0.1658], ["Pt", "4c", 0.2454, 0, 0.6657], ["Pt", "4d", 0, 0.2497, 0.748], ["Pt", "4e", 0.5, 0.2502, 0.0799], ["Pt", "8f", 0.2381, 0.2497, 0.9184]], "relaxed_in": "r²SCAN", "before_relaxation": {"source": "a calculated one from the Alexandria database", "space_group": "Amm2", "cell": {"a": 9.193, "b": 5.551, "c": 9.599}, "sites": [["Co", "2a", 0, 0, 0], ["Ni", "2a", 0, 0, 0.4992], ["Pt", "2b", 0.5, 0, 0.333], ["Pt", "2b", 0.5, 0, 0.833], ["Pt", "4c", 0.2442, 0, 0.1645], ["Pt", "4c", 0.2454, 0, 0.6647], ["Pt", "4d", 0, 0.2497, 0.7477], ["Pt", "4e", 0.5, 0.25, 0.0824], ["Pt", "8f", 0.2387, 0.2496, 0.9178]]}}, "run_times": {"relaxation_and_ground_state": ["The learned potential PET-OMat, first guess at the structure, which DFT may not use (16 atoms): 16 s on 4 vCPUs (Intel Xeon).", "r²SCAN single point, 2 runs (16 atoms): 56 s (48 k-points, spin-polarised) and 56 s (180 k-points, light settings) on 4 vCPUs (Intel Xeon).", "r²SCAN single point, 20 runs (spin-polarised): from 16 s (16 atoms, 180 k-points, light settings) to 15 min (32 atoms, 480 k-points) on 16 vCPUs, summing to 71 min.", "r²SCAN relaxation, 7 runs (spin-polarised): from 81 s (16 atoms, 180 k-points, 5 steps) to 15 min (64 atoms, 49 k-points, 7 steps) on 16 vCPUs (Intel Xeon), summing to 37 min.", "r²SCAN single point with band energies (16 atoms, 960 k-points, bands at 188 k-points, spin-polarised): 5.8 min on 16 vCPUs (Intel Xeon).", "r²SCAN single point with density of states (16 atoms, 108 k-points, 864-point k-mesh for the density of states, spin-polarised): 1.8 min on 16 vCPUs (Intel Xeon).", "r²SCAN+SOC single point with density of states (16 atoms, 108 k-points, 864-point k-mesh for the density of states): 9.3 min on 16 vCPUs (Intel Xeon).", "Together these used 33 vCPU-hours."]}}